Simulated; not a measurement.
{"guest": "O", "face": "C54-TiSi₂(131)", "about": "O on the face and between the atoms under it. That bears on whether it gathers at the face of a growing film of TiSi2, or is buried in it. The face was cut from the crystal with a = 4.81, b = 8.27, c = 8.54 Å, with Si and Ti outermost.", "coverage": "1 O atom in the cell, or 1.4 on each nm²", "method": "Plane-wave PAW DFT in VASP 6.6.1, with its usual datasets at 450 eV. rev-vdW-DF2 made the structures, from the proposals of the learned potential PET-MAD. RPBE, BEEF-vdW and r²SCAN+rVV10 are single points on those, with all lengths scaled to each one's own lattice. The face is an ideal one, in a small cell with no other defect, and energies are electronic unless they say otherwise. The slab is Ti20Si40, 9.8 Å thick with its lowest 18 atoms held, in a cell of 0.74 nm² by 23.3 Å. Its k-mesh is 3×2 shifted for structures and 4×4 shifted for energies, which are extrapolated from a Gaussian smearing of 0.2 eV, and have a dipole correction. The slab's runs have no spin, and each state was tested for a magnet from one start in rev-vdW-DF2. Against rev-vdW-DF2's, lengths are +0.7% in RPBE, -0.1% in BEEF-vdW, -0.4% in r²SCAN+rVV10. A depth is measured from the surface that a ball of radius 4 Å traces as it rolls over the film's nuclei. An atom is on the face where that is negative, shallow down to 2.15 Å, and deep from there to 4.3 Å.", "search": "PET-MAD relaxed 224 starts of the atom, on the face and under it, and found 74 minima that leave the other atoms on their sites. DFT relaxed the lowest few of each zone, and also started in up to three shallow holes where PET-MAD has no minimum. A zone's state is the lowest that ended there. Any structure in which whole planes of the film had slid was set aside, even if lower, since these values are for the unfaulted film. PET-MAD then tried 192 bands between near minima, and 96 pushes of the atom. A top is the highest saddle that DFT converged on the lowest route that was found between two states, and was followed down on both sides. A route may begin at any site on the face whose depth is less than −0.8 Å, since moves along the face are taken to be easier. A lower state or route may exist, and a hop this near the face needn't have the bulk's barrier. Last, as a test, each buried state with a film atom over 0.6 Å off its clean site was shaken at random, by about 0.08 Å an atom, and relaxed again. One such shake can miss an unstable state.", "known_errors": ["Our check against measurements, mostly quoted ones, had only lone atoms in pure metals, with no halogen and only two on a lattice site. It added the interstitials' zero-point energies. For the deepest H's energy against the enthalpy of solution in the bulk, in 14 cases (H), rev-vdW-DF2 was off by a mean 0.11 eV (24% of their mean size), and by 21% in the changes between them, which met our mark. The first figure is 42% in RPBE, 52% in BEEF-vdW and 23% in r²SCAN+rVV10. For the face's state against the deepest, beside the enthalpy of segregation, in 15 cases (C, S, Si and H), rev-vdW-DF2 was off by a mean 0.29 eV (23% of their mean size), and by 56% in the changes between them, which missed our mark. The first figure is 25% in RPBE, 25% in BEEF-vdW and 30% in r²SCAN+rVV10. Those on a lattice site were off by 0.70 eV (50%) and 0.75 eV (79%), against measurements that we had marked beforehand as weak.", "For the barriers against measured ones, most of which are of diffusion in the bulk and were set beside the inner hop's, in 15 cases (C, H, N and O), rev-vdW-DF2 was off by a mean 0.24 eV (18% of their mean size), and by 34% in the changes between them, which missed our mark. The first figure is 17% in RPBE, 19% in BEEF-vdW and 19% in r²SCAN+rVV10.", "In random samples, the differences between a case's states and tops moved by a mean 0.01 eV (1% of their mean size) and at most 0.10 eV, in 174 cases, with two more k-points each way in rev-vdW-DF2. Lone atoms' formation energies then moved by a mean 0.01 eV (1% of their mean size) and at most 0.14 eV, in 171 cases. The Bader charges' grid wasn't tested.", "Our DFT code, a second code with its own datasets, differed on the energies between states and tops by a mean 0.02 eV (1% of their mean size) and at most 0.14 eV, in 122 cases, and in r²SCAN+rVV10 by a mean 0.02 eV (1% of their mean size) and at most 0.15 eV, in 122 cases. It didn't repeat the formation energies.", "On lattice sites, a larger slab moved those differences in rev-vdW-DF2 by a mean 0.11 eV (13% of their mean size) and at most 0.53 eV, in 18 cases, and the formation energies by a mean 0.09 eV (5% of their mean size) and at most 0.59 eV, in 20 cases.", "Between the atoms, a larger slab moved those differences in rev-vdW-DF2 by a mean 0.08 eV (4% of their mean size) and at most 0.37 eV, in 9 cases, and the formation energies by a mean 0.05 eV (4% of their mean size) and at most 0.20 eV, in 9 cases.", "With three times the starts, on the same potential, 1 of 119 states and 1 of 15 tops were new or over 0.05 eV lower."], "states": {"on the face": {"formation_energy_eV": {"from": "H2O less H2, in the gas", "rev-vdW-DF2": -1.94, "RPBE": -1.53, "BEEF-vdW": -1.81, "r²SCAN+rVV10": -2.03, "range": "0.50 eV, 27% of their mean size", "signs": "agree"}, "in_rev-vdW-DF2": {"depth_Å": -1.38, "height_over_the_clean_face's_outermost_atoms_Å": 0.85, "nearest_neighbours_Å": {"Si": [1.71], "Ti": [2.05, 2.07]}, "bader_charge_e": -1.42, "largest_move_of_a_film_atom_Å": 0.2, "strain_energy_of_the_film_without_its_guests_on_the_structures_mesh_eV": 0.24, "wavenumbers_cm-1": "311 384 566", "it_and_its_neighbours_Å": "O 0.00 0.00 0.85; Si -1.12 -0.91 -0.07; Ti -0.19 1.49 -0.54; Ti 1.72 -0.75 -0.03"}}, "shallow": {"formation_energy_eV": {"from": "H2O less H2, in the gas", "rev-vdW-DF2": 0.05, "RPBE": 0.69, "BEEF-vdW": 0.44, "r²SCAN+rVV10": 0.18, "range": "0.64 eV, 188% of their mean size", "signs": "agree"}, "energy_over_that_on_the_face_eV": {"rev-vdW-DF2": 1.99, "RPBE": 2.22, "BEEF-vdW": 2.25, "r²SCAN+rVV10": 2.21, "range": "0.26 eV, 12% of their mean size", "signs": "agree"}, "in_rev-vdW-DF2": {"depth_Å": 0.85, "height_over_the_clean_face's_outermost_atoms_Å": -0.96, "nearest_neighbours_Å": {"Si": [1.76], "Ti": [1.92, 2.0]}, "bader_charge_e": -1.38, "largest_move_of_a_film_atom_Å": 1.14, "strain_energy_of_the_film_without_its_guests_on_the_structures_mesh_eV": 1.24, "wavenumbers_cm-1": "270 437 587", "it_and_its_neighbours_Å": "O 0.00 0.00 -0.96; Si -0.85 -0.39 0.52; Ti 0.83 1.49 -0.09; Ti 0.85 0.13 -2.77"}}, "deep": {"formation_energy_eV": {"from": "H2O less H2, in the gas", "rev-vdW-DF2": 0.75, "RPBE": 1.37, "BEEF-vdW": 1.18, "r²SCAN+rVV10": 0.9, "range": "0.62 eV, 59% of their mean size", "signs": "agree"}, "energy_over_that_on_the_face_eV": {"rev-vdW-DF2": 2.69, "RPBE": 2.9, "BEEF-vdW": 2.99, "r²SCAN+rVV10": 2.93, "range": "0.30 eV, 10% of their mean size", "signs": "agree"}, "in_rev-vdW-DF2": {"depth_Å": 2.58, "height_over_the_clean_face's_outermost_atoms_Å": -2.68, "nearest_neighbours_Å": {"Si": [1.79, 1.81], "Ti": [1.94, 2.12]}, "bader_charge_e": -1.61, "largest_move_of_a_film_atom_Å": 0.92, "strain_energy_of_the_film_without_its_guests_on_the_structures_mesh_eV": 1.27, "wavenumbers_cm-1": "351 442 571", "it_and_its_neighbours_Å": "O 0.00 0.00 -2.68; Si -1.55 0.90 -2.74; Si 0.79 -1.42 -1.86; Ti 1.58 1.09 -2.94; Ti -0.60 -0.69 -4.59"}}}, "barriers": {"rates": "By transition-state theory for one atom, at kT/h over the highest in free energy of the top and the two states, with no tunnelling or count of equivalent paths. Only that atom vibrates, harmonically and as in rev-vdW-DF2, with modes under 50 cm⁻¹ raised to that. At a top it has the two modes across its own motion.", "°C": [200, 300, 400], "from the face to the shallow state": {"route": "PET-MAD's route has 3 saddles, of which DFT tried the highest 3. DFT tried the tops of 3 routes.", "inward": {"barrier_eV": {"rev-vdW-DF2": 2.21, "RPBE": 2.45, "BEEF-vdW": 2.47, "r²SCAN+rVV10": 2.45, "range": "0.26 eV, 11% of their mean size"}, "rev-vdW-DF2_zero_point_change_to_the_top_eV": -0.02, "rev-vdW-DF2_prefactor_at_300_°C_per_s": "6.3e+12", "log10_rate_constant_per_s": {"rev-vdW-DF2": [-10.6, -6.5, -3.6], "RPBE": [-13.1, -8.6, -5.4], "BEEF-vdW": [-13.4, -8.8, -5.5], "r²SCAN+rVV10": [-13.1, -8.6, -5.4], "range": [2.8, 2.3, 1.9]}}, "outward": {"barrier_eV": {"rev-vdW-DF2": 0.22, "RPBE": 0.23, "BEEF-vdW": 0.22, "r²SCAN+rVV10": 0.24, "range": "0.02 eV, 9% of their mean size"}, "rev-vdW-DF2_zero_point_change_to_the_top_eV": -0.02, "rev-vdW-DF2_prefactor_at_300_°C_per_s": "6.3e+12", "log10_rate_constant_per_s": {"rev-vdW-DF2": [10.6, 11.0, 11.3], "RPBE": [10.5, 11.0, 11.3], "BEEF-vdW": [10.6, 11.0, 11.3], "r²SCAN+rVV10": [10.4, 10.9, 11.2], "range": [0.2, 0.1, 0.1]}}, "top_in_rev-vdW-DF2": {"depth_Å": 0.47, "height_over_the_clean_face's_outermost_atoms_Å": -0.75, "nearest_neighbours_Å": {"Si": [1.84, 2.14], "Ti": [1.9, 2.07]}, "bader_charge_e": -1.44, "largest_move_of_a_film_atom_Å": 1.06, "strain_energy_of_the_film_without_its_guests_on_the_structures_mesh_eV": 1.11, "wavenumbers_cm-1": "428 518", "it_and_its_neighbours_Å": "O 0.00 0.00 -0.75; Si -1.35 -0.34 0.45; Ti 0.23 1.73 -0.01; Ti 0.27 0.21 -2.79; Si 1.97 -0.69 -0.28"}, "minima_on_its_two_sides_in_rev-vdW-DF2": {"outer": {"is": "shallow", "depth_Å": 0.24, "eV_against_the_top_on_the_structures_mesh": -0.07}, "inner": {"is": "shallow", "depth_Å": 0.85, "eV_against_the_top_on_the_structures_mesh": -0.23}}}, "from the shallow state to the deep state": {"route": "PET-MAD's route has 2 saddles, of which DFT tried the highest 2. DFT tried the tops of 3 routes.", "inward": {"barrier_eV": {"rev-vdW-DF2": 1.16, "RPBE": 1.1, "BEEF-vdW": 1.11, "r²SCAN+rVV10": 1.18, "range": "0.08 eV, 7% of their mean size"}, "rev-vdW-DF2_zero_point_change_to_the_top_eV": -0.02, "rev-vdW-DF2_prefactor_at_300_°C_per_s": "6.6e+12", "log10_rate_constant_per_s": {"rev-vdW-DF2": [0.7, 2.8, 4.3], "RPBE": [1.3, 3.3, 4.8], "BEEF-vdW": [1.2, 3.3, 4.7], "r²SCAN+rVV10": [0.5, 2.7, 4.2], "range": [0.8, 0.6, 0.6]}}, "outward": {"barrier_eV": {"rev-vdW-DF2": 0.46, "RPBE": 0.43, "BEEF-vdW": 0.37, "r²SCAN+rVV10": 0.46, "range": "0.09 eV, 21% of their mean size"}, "rev-vdW-DF2_zero_point_change_to_the_top_eV": -0.03, "rev-vdW-DF2_prefactor_at_300_°C_per_s": "7.8e+12", "log10_rate_constant_per_s": {"rev-vdW-DF2": [8.2, 9.1, 9.7], "RPBE": [8.6, 9.4, 9.9], "BEEF-vdW": [9.2, 9.9, 10.4], "r²SCAN+rVV10": [8.3, 9.1, 9.7], "range": [1.0, 0.8, 0.7]}}, "top_in_rev-vdW-DF2": {"depth_Å": 2.0, "height_over_the_clean_face's_outermost_atoms_Å": -1.95, "nearest_neighbours_Å": {"Si": [1.78, 1.86], "Ti": [1.98]}, "bader_charge_e": -1.54, "largest_move_of_a_film_atom_Å": 1.23, "strain_energy_of_the_film_without_its_guests_on_the_structures_mesh_eV": 1.08, "wavenumbers_cm-1": "432 464", "it_and_its_neighbours_Å": "O 0.00 0.00 -1.95; Si 0.75 -1.59 -2.22; Si -1.47 0.82 -2.75; Ti 1.46 0.97 -2.87"}, "minima_on_its_two_sides_in_rev-vdW-DF2": {"outer": {"is": "shallow", "depth_Å": 1.11, "eV_against_the_top_on_the_structures_mesh": -0.83}, "inner": {"is": "deep", "depth_Å": 2.59, "eV_against_the_top_on_the_structures_mesh": -0.44}}}}, "doubts": ["Some of these results are doubtful; see the notes after them."], "notes_on_the_results": {"doubts": ["The top before the deep state may be too high, as another route couldn't be settled in DFT. Its proposed saddle didn't converge."]}, "run_times": ["rev-vdW-DF2 single points on a crystal at several volumes in VASP (6 atoms): 784 s on 16 vCPUs (AMD EPYC).", "RPBE single points on a crystal at several volumes in VASP (6 atoms): 281 s on 16 vCPUs (AMD EPYC).", "BEEF-vdW single points on a crystal at several volumes in VASP (6 atoms): 917 s on 16 vCPUs (AMD EPYC).", "r²SCAN+rVV10 single points on a crystal at several volumes in VASP (6 atoms): 1,004 s on 16 vCPUs (AMD EPYC).", "a search with the learned potential PET-MAD, 9 runs (60 to 61 atoms): 12 to 2,881 s each on 16 vCPUs (AMD EPYC, Intel Xeon).", "rev-vdW-DF2 relaxation of a slab in VASP, with the learned potential PET-MAD choosing the steps, 19 runs (60 to 61 atoms): 510 to 3,538 s each on 16 vCPUs (AMD EPYC, Intel Xeon).", "rev-vdW-DF2 single point on a slab in VASP, with Bader's charges by critic2, 10 runs (60 to 61 atoms): 597 to 4,865 s each on 16 vCPUs (AMD EPYC, Intel Xeon).", "RPBE, BEEF-vdW and r²SCAN+rVV10 single points on a slab in VASP, 9 runs (60 to 61 atoms): 2,307 to 8,105 s each on 16 vCPUs (AMD EPYC, Intel Xeon).", "rev-vdW-DF2 test for spin in VASP (60 atoms): 1,679 s on 16 vCPUs (Intel Xeon).", "rev-vdW-DF2 test for spin, force constants of a guest, and single point without it in VASP, 8 runs (61 atoms): 1,978 to 8,036 s each on 16 vCPUs (AMD EPYC, Intel Xeon).", "rev-vdW-DF2 search for a saddle in VASP, with the learned potential PET-MAD choosing the steps, 20 runs (61 atoms): 467 to 2,554 s each on 16 vCPUs (AMD EPYC, Intel Xeon).", "rev-vdW-DF2 relaxations from a saddle's two sides in VASP, with the learned potential PET-MAD choosing the steps, 4 runs (61 atoms): 636 to 2,321 s each on 16 vCPUs (AMD EPYC, Intel Xeon).", "rev-vdW-DF2 band between two minima in VASP, with the learned potential PET-MAD choosing the steps, 2 runs (61 atoms): 1,063 to 10,670 s each on 32 vCPUs (AMD EPYC).", "rev-vdW-DF2 relaxation of a molecule, and its single points in four functionals, in VASP, 2 runs (2 to 3 atoms): 132 to 209 s each on 16 vCPUs (AMD EPYC)."]}